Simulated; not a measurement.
{"material": "amorphous SiO₂/largely crystalline HfO₂ with an oxide layer of 50% Mg and 50% Nb, at 10.9×10¹⁴ cations/cm²", "family": "thinner and thicker dipole layers between amorphous silica and largely crystalline hafnia", "design": {"dopant": "Mg", "codopant": "Nb", "share": 50, "cations": 12}, "added_cations_1e14_per_cm2": {"Mg": 5.44, "Nb": 5.44}, "method": "Learned potentials made this structure. NEP89 quenched the two films, and PET-MAD relaxed them, and then, with every mass set to 25 u, melted the middle of the stack at 5000 K, held it at 3200 K for 4.5 ps, cooled it to 1400 K in 9 ps and then to 100 K, and relaxed it. r²SCAN at 500 eV (PAW, Γ point, dipole correction) then relaxed it for up to 12 steps, towards 0.12 eV/Å. Atoms tagged 0 stayed where the potentials put them, and those tagged 2 moved as one body. The undoped stacks' and crystalline oxides' values were calculated beforehand in the DFT code, with the same PAW files. A threshold shift is the vacuum step of a blank, which is the same stack with a layer of HfO₂, less this stack's. The blank's layer has as many cations as this one. What HSE06 adds to the blank is taken from a blank with eight. No cell was tested for whether bonds still join the silica to the hafnia.", "check_against_measurements": "At this dose the method failed its check. With La, Al and Y, mean shifts from the blank were 0.37 V off, where predicting no shift gives 0.29, though the three came out in the measured order. From the stack with no layer, which wasn't the check's zero, they were 0.20 V off. The measured values were interpolated or scaled from other doses, and the other elements and quantities are unchecked at this one. Measured with Mg alone, in other stacks: −0.2 V (Ritzenthaler et al., ICICDT 2015) and −0.5 V (Sato et al., VLSI Symposium 2008), both at unknown doses. No measured shift was compared for Nb.", "limits": "There is no silicon channel, gate metal or fixed charge, and the layer was put at the interface by hand. The potentials have no explicit long-range electrostatics. PET-MAD's energies favour large dipoles more than r²SCAN's do, so it probably exaggerates differences between layers. The slab's free faces can set its gap. The melt's height is fixed by an assumed volume for each oxide, which the added thickness mostly repeats.", "note": "This is one small glass. Its step scatters from glass to glass by 0.6 to 1.2 V, depending on the layer, so only the mean of many is a prediction. A state's shares are as the DFT code divides it among the atoms, and another division would give other shares.", "zero_of_the_shifts": "The blank only adds HfO₂ to HfO₂, which should shift nothing, yet its vacuum step lies 0.41 ± 0.05 V from that of the stack with no layer, for an unknown cause. So the zero of these shifts is unsure by about that much, and those from the blank were mostly more negative than the measured ones. This layer's mean shift is negative from the blank and positive from the stack with no layer, so the calculation doesn't show which way it moves a threshold.", "threshold_shift_of_all_cells_V": {"mean": -0.16, "standard_error": 0.075, "cells": 128, "mean_from_the_stack_with_no_layer": 0.25}, "r2SCAN": {"vacuum_step_hafnia_less_silica_eV": -1.619, "slab_gap_eV": 3.276, "highest_filled_state_shares": {"Si": 0.05, "O": 0.94, "Hf": 0.0, "Nb": 0.0, "Mg": 0.02}, "lowest_empty_state_shares": {"Si": 0.0, "O": 0.32, "Hf": 0.02, "Nb": 0.65, "Mg": 0.01}, "threshold_shift_V": 0.165, "largest_force_left_eV_per_angstrom": 0.086, "dopants": {"Mg": {"effective_coordination_number": 4.38, "oxygen_bond_angstrom": 2.033, "share_of_its_oxygens_on_Si": 0.52, "share_of_its_oxygens_on_Hf": 0.22}, "Nb": {"effective_coordination_number": 4.8, "oxygen_bond_angstrom": 1.931, "share_of_its_oxygens_on_Si": 0.31, "share_of_its_oxygens_on_Hf": 0.31}}, "Si_O_Si_bridges": 41, "oxygens_on_one_Si": 14, "O_O_bonds": 0}, "structure_from_the_learned_potentials": {"cell_angstrom": [10.5, 10.5, 30.0], "elements": "Si O Si O O O O O O Si O O Si O O O Si O O O Si O O O Si O O O O O Si O Si Si Si Si Si Si O O O O O Si Si O O O Si O O Si O Si Si O O Si O Si O O O O Si O O O O O Si O O O O Hf O O O O Hf O O Hf O Hf Hf O O O O O Hf O Hf O Hf O Hf Hf Hf O Hf O Hf O Hf O Hf O O Hf O O Hf O Hf O O O O O O Hf Hf Hf Hf O O O O Hf O O O O O O O O O Hf O O O Nb O O Mg O O Mg O O O Mg Nb Mg O O O Nb O O Nb Mg O Mg O O O O O Nb O Nb O", "tags": "110101100111101110000000111110101111000111001001001010011001101110010001122221121222121211112112111212122211222112112211121112211222222211112212111111111111111111111111111111111", "positions_angstrom": [[9.57, 4.184, 12.718], [8.147, 4.716, 13.444], [9.562, 9.841, 6.441], [0.232, 8.14, 11.6], [8.583, 8.67, 5.833], [2.115, 6.458, 11.975], [3.031, 0.585, 9.881], [3.155, 3.699, 7.996], [9.185, 4.072, 5.736], [6.48, 4.7, 13.644], [0.923, 9.682, 9.565], [9.78, 0.144, 11.367], [7.535, 8.167, 9.681], [2.905, 9.26, 7.728], [6.647, 9.196, 10.598], [5.982, 3.148, 10.027], [2.514, 9.644, 9.303], [1.441, 1.63, 7.432], [7.373, 2.01, 5.915], [2.531, 6.176, 7.446], [7.741, 3.559, 6.367], [5.068, 5.57, 7.726], [2.299, 7.861, 5.505], [6.284, 1.317, 8.187], [2.431, 1.894, 10.724], [1.419, 2.735, 9.724], [9.076, 8.638, 9.728], [5.761, 4.007, 12.39], [0.256, 3.931, 13.873], [8.574, 0.166, 7.458], [8.66, 8.914, 16.871], [7.752, 3.458, 8.023], [6.155, 0.571, 13.186], [7.059, 2.428, 9.093], [5.164, 2.877, 11.391], [8.723, 1.348, 11.522], [7.122, 0.737, 6.93], [2.515, 6.272, 5.828], [0.587, 4.054, 7.451], [1.788, 1.618, 12.139], [3.615, 3.023, 11.003], [3.466, 5.746, 9.818], [2.121, 0.061, 5.527], [1.067, 1.28, 5.863], [0.501, 6.71, 12.281], [4.037, 5.784, 5.351], [10.129, 0.573, 5.528], [3.065, 8.376, 10.175], [3.575, 5.255, 8.28], [0.416, 9.106, 6.952], [5.264, 1.447, 12.129], [7.108, 8.424, 6.532], [10.14, 5.391, 11.783], [5.492, 5.781, 6.165], [1.964, 9.177, 6.402], [4.503, 7.063, 11.93], [7.692, 0.914, 12.692], [1.657, 3.068, 8.168], [7.347, 8.009, 8.091], [3.279, 6.952, 10.878], [7.155, 6.861, 10.586], [6.373, 9.893, 6.372], [5.754, 9.503, 13.031], [2.761, 7.225, 15.082], [10.24, 9.306, 10.585], [0.985, 2.749, 5.154], [1.237, 5.369, 5.28], [8.111, 1.682, 10.063], [6.233, 7.219, 5.899], [6.572, 4.59, 5.839], [0.334, 4.105, 5.851], [9.353, 2.784, 11.996], [7.825, 2.328, 17.465], [2.343, 8.177, 23.026], [0.58, 3.243, 24.841], [4.092, 7.063, 23.313], [5.838, 5.656, 22.827], [0.674, 6.805, 21.056], [3.977, 1.522, 21.102], [7.596, 0.436, 24.778], [5.823, 0.112, 20.686], [4.088, 3.247, 24.839], [0.587, 0.434, 24.784], [4.086, 1.812, 23.314], [7.547, 4.269, 20.978], [0.592, 7.06, 23.319], [0.61, 7.92, 19.255], [7.584, 3.246, 24.837], [4.033, 6.762, 21.192], [9.33, 2.36, 15.445], [0.637, 1.516, 21.131], [0.583, 4.276, 21.027], [9.334, 4.396, 24.414], [7.651, 1.533, 21.104], [5.848, 5.36, 20.743], [2.33, 0.4, 22.829], [9.34, 0.185, 20.744], [0.402, 2.888, 17.39], [7.476, 2.822, 19.419], [2.334, 4.395, 24.414], [2.328, 0.069, 20.687], [5.836, 2.928, 23.019], [7.529, 7.906, 19.367], [4.085, 5.687, 24.78], [0.582, 1.81, 23.312], [4.098, 8.495, 24.841], [0.586, 2.879, 19.534], [7.697, 9.497, 20.641], [5.837, 4.397, 24.408], [7.592, 8.496, 24.839], [5.843, 8.18, 23.018], [4.087, 8.004, 19.577], [2.364, 9.098, 19.268], [9.335, 5.656, 22.834], [2.347, 5.335, 20.735], [4.119, 4.244, 20.97], [9.345, 9.648, 24.41], [9.346, 8.178, 23.026], [2.342, 1.313, 18.969], [8.426, 10.455, 16.379], [5.691, 9.278, 19.098], [0.597, 8.493, 24.846], [9.28, 6.728, 19.239], [4.145, 2.813, 19.463], [9.3, 5.369, 20.739], [7.587, 1.812, 23.308], [5.845, 9.645, 24.409], [7.593, 6.804, 21.183], [4.092, 9.508, 21.034], [5.84, 0.403, 22.827], [7.583, 5.688, 24.786], [7.592, 7.063, 23.314], [4.089, 0.436, 24.783], [2.333, 2.924, 23.029], [9.341, 0.403, 22.823], [2.328, 5.652, 22.831], [0.783, 0.372, 16.689], [0.404, 9.466, 20.663], [2.438, 6.544, 19.071], [5.853, 6.747, 19.3], [0.586, 5.685, 24.791], [2.344, 9.645, 24.415], [2.34, 3.855, 19.256], [9.334, 2.93, 23.021], [9.127, 5.261, 15.945], [2.76, 6.675, 16.861], [2.587, 2.256, 15.353], [7.204, 8.292, 17.236], [0.768, 7.894, 15.292], [9.579, 1.288, 19.053], [4.031, 2.54, 17.322], [3.816, 6.244, 13.638], [4.085, 5.127, 16.617], [1.185, 7.709, 17.214], [3.403, 4.283, 14.082], [2.012, 2.874, 13.515], [9.551, 1.354, 17.025], [5.422, 9.235, 17.079], [9.406, 8.14, 15.716], [4.152, 7.773, 17.459], [5.994, 1.041, 14.714], [10.484, 4.136, 15.856], [5.9, 6.17, 13.871], [7.89, 7.758, 13.089], [4.189, 3.609, 15.654], [7.247, 2.193, 15.565], [6.098, 3.768, 15.001], [8.742, 6.736, 14.506], [0.169, 6.804, 13.841], [5.801, 1.478, 19.273], [5.832, 3.981, 19.132], [9.38, 9.024, 18.368], [9.313, 3.869, 19.306], [6.397, 7.905, 12.124], [1.446, 5.131, 16.34], [2.558, 1.094, 16.947], [3.76, 10.326, 16.682]]}, "structure_after_r2SCAN": {"cell_angstrom": [10.5, 10.5, 30.0], "elements": "Si O Si O O O O O O Si O O Si O O O Si O O O Si O O O Si O O O O O Si O Si Si Si Si Si Si O O O O O Si Si O O O Si O O Si O Si Si O O Si O Si O O O O Si O O O O O Si O O O O Hf O O O O Hf O O Hf O Hf Hf O O O O O Hf O Hf O Hf O Hf Hf Hf O Hf O Hf O Hf O Hf O O Hf O O Hf O Hf O O O O O O Hf Hf Hf Hf O O O O Hf O O O O O O O O O Hf O O O Nb O O Mg O O Mg O O O Mg Nb Mg O O O Nb O O Nb Mg O Mg O O O O O Nb O Nb O", "tags": "110101100111101110000000111110101111000111001001001010011001101110010001122221121222121211112112111212122211222112112211121112211222222211112212111111111111111111111111111111111", "positions_angstrom": [[9.858, 4.304, 12.536], [8.451, 4.776, 13.297], [9.562, 9.841, 6.441], [0.372, 8.279, 11.562], [8.583, 8.67, 5.833], [2.319, 6.627, 11.913], [3.197, 0.668, 9.839], [3.155, 3.699, 7.996], [9.185, 4.072, 5.736], [6.8, 4.787, 13.426], [1.041, 9.869, 9.576], [9.746, 0.193, 11.297], [7.729, 8.204, 9.632], [2.905, 9.26, 7.728], [6.895, 9.242, 10.57], [5.793, 3.065, 9.926], [2.618, 9.732, 9.281], [1.441, 1.63, 7.432], [7.373, 2.01, 5.915], [2.531, 6.176, 7.446], [7.741, 3.559, 6.367], [5.068, 5.57, 7.726], [2.299, 7.861, 5.505], [6.284, 1.317, 8.187], [2.497, 1.88, 10.733], [1.502, 2.752, 9.744], [9.277, 8.661, 9.579], [6.093, 4.083, 12.168], [0.646, 4.142, 13.578], [8.574, 0.166, 7.458], [9.064, 9.489, 16.462], [7.752, 3.458, 8.023], [6.366, 0.604, 13.252], [7.009, 2.453, 9.085], [5.249, 2.912, 11.432], [8.826, 1.491, 11.516], [7.122, 0.737, 6.93], [2.515, 6.272, 5.828], [0.587, 4.054, 7.451], [1.836, 1.548, 12.123], [3.634, 3.044, 11.263], [3.524, 5.78, 9.802], [2.121, 0.061, 5.527], [1.067, 1.28, 5.863], [0.707, 6.835, 12.184], [4.037, 5.784, 5.351], [10.129, 0.573, 5.528], [3.193, 8.474, 10.124], [3.575, 5.255, 8.28], [0.416, 9.106, 6.952], [5.402, 1.557, 12.32], [7.108, 8.424, 6.532], [10.349, 5.555, 11.601], [5.492, 5.781, 6.165], [1.964, 9.177, 6.402], [4.746, 7.185, 11.756], [7.868, 1.189, 12.82], [1.657, 3.068, 8.168], [7.347, 8.009, 8.091], [3.461, 7.052, 10.797], [7.431, 6.902, 10.57], [6.373, 9.893, 6.372], [6.032, 9.55, 12.989], [3.104, 7.696, 14.758], [10.336, 9.4, 10.524], [0.985, 2.749, 5.154], [1.237, 5.369, 5.28], [8.04, 1.813, 10.146], [6.233, 7.219, 5.899], [6.572, 4.59, 5.839], [0.334, 4.105, 5.851], [9.61, 2.886, 11.842], [8.175, 2.69, 17.192], [2.754, 8.747, 22.669], [0.991, 3.813, 24.484], [4.503, 7.633, 22.956], [6.249, 6.227, 22.47], [1.108, 7.386, 20.66], [4.374, 2.087, 20.777], [8.008, 1.006, 24.421], [6.235, 0.674, 20.319], [4.499, 3.817, 24.482], [0.998, 1.004, 24.427], [4.497, 2.382, 22.958], [7.966, 4.857, 20.625], [1.003, 7.63, 22.962], [1.013, 8.498, 18.86], [7.995, 3.816, 24.48], [4.455, 7.361, 20.82], [9.724, 2.855, 15.227], [1.035, 2.085, 20.827], [0.982, 4.868, 20.693], [9.746, 4.966, 24.057], [8.058, 2.11, 20.756], [6.264, 5.953, 20.38], [2.742, 0.97, 22.472], [9.742, 0.745, 20.418], [0.882, 3.313, 17.072], [7.876, 3.392, 19.078], [2.745, 4.965, 24.057], [2.72, 0.603, 20.353], [6.247, 3.498, 22.662], [7.918, 8.504, 18.964], [4.496, 6.257, 24.424], [0.993, 2.38, 22.955], [4.51, 9.065, 24.484], [0.999, 3.445, 19.241], [8.105, 10.07, 20.27], [6.248, 4.967, 24.051], [8.003, 9.066, 24.482], [6.254, 8.75, 22.661], [4.532, 8.598, 19.164], [2.767, 9.648, 18.908], [9.746, 6.226, 22.476], [2.768, 5.926, 20.38], [4.535, 4.832, 20.65], [9.756, 10.218, 24.053], [9.757, 8.748, 22.669], [2.672, 1.871, 18.716], [8.848, 11.004, 15.897], [6.128, 9.872, 18.691], [1.008, 9.063, 24.49], [9.682, 7.334, 18.868], [4.548, 3.391, 19.171], [9.707, 5.957, 20.36], [7.999, 2.382, 22.951], [6.256, 10.215, 24.052], [7.995, 7.391, 20.811], [4.516, 10.078, 20.644], [6.251, 0.973, 22.47], [7.994, 6.258, 24.429], [8.003, 7.633, 22.956], [4.5, 1.006, 24.426], [2.744, 3.494, 22.672], [9.752, 0.973, 22.466], [2.74, 6.222, 22.474], [1.12, 0.766, 16.443], [0.8, 10.037, 20.286], [2.93, 7.094, 18.685], [6.27, 7.323, 18.917], [0.997, 6.255, 24.434], [2.755, 10.216, 24.058], [2.744, 4.43, 18.944], [9.745, 3.5, 22.664], [9.612, 5.646, 15.838], [3.221, 7.177, 16.559], [2.941, 2.652, 15.084], [7.618, 8.847, 16.827], [1.165, 8.312, 14.937], [10.011, 1.877, 18.775], [4.316, 3.07, 17.075], [4.085, 6.51, 13.482], [4.589, 5.695, 16.2], [1.569, 8.146, 16.866], [3.736, 4.587, 13.784], [2.418, 3.073, 13.181], [9.961, 1.843, 16.772], [5.85, 9.918, 16.492], [9.83, 8.65, 15.368], [4.592, 8.349, 17.034], [6.28, 0.851, 14.858], [10.982, 4.576, 15.541], [6.215, 6.266, 13.619], [8.203, 7.875, 13.023], [4.488, 4.057, 15.414], [7.624, 2.233, 15.3], [6.383, 3.829, 14.748], [9.107, 7.06, 14.5], [0.468, 6.901, 13.766], [6.184, 2.067, 18.953], [6.234, 4.558, 18.795], [9.772, 9.653, 17.962], [9.728, 4.449, 18.932], [6.685, 7.934, 12.087], [1.994, 5.501, 16.04], [2.83, 1.573, 16.707], [4.047, 10.841, 16.48]]}, "run_times": ["melt and quench of 2 cells with the learned potential PET-MAD, 64 runs (177 atoms): 2,523 to 6,088 s each on 4 vCPUs (AMD EPYC, Intel Xeon).", "r²SCAN relaxation, 128 runs (177 atoms): 108 to 919 s each on 16 vCPUs (AMD EPYC, Intel Xeon).", "HSE06 single point, 4 runs (177 atoms): 481 to 632 s each on 16 vCPUs (AMD EPYC)."]}